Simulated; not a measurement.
{"material": "amorphous SiO₂/largely crystalline HfO₂ with an oxide layer of 75% Zr and 25% Pb", "family": "dipole layers between amorphous silica and largely crystalline hafnia", "design": {"dopant": "Zr", "codopant": "Pb", "share": 25}, "added_cations_1e14_per_cm2": {"Pb": 1.81, "Zr": 5.44}, "method": "Learned potentials made this structure. NEP89 quenched the two films, and PET-MAD relaxed them, and then, with every mass set to 25 u, melted the middle of the stack at 5000 K, held it at 3200 K for 4.5 ps, cooled it to 1400 K in 9 ps and then to 100 K, and relaxed it. r²SCAN at 500 eV (PAW, Γ point, dipole correction) then relaxed it for up to 12 steps, towards 0.12 eV/Å. Atoms tagged 0 stayed where the potentials put them, and those tagged 2 moved as one body. The undoped stacks' and crystalline oxides' values were calculated beforehand in the DFT code, with the same PAW files. A threshold shift is the vacuum step of a blank, which is the same stack with a layer of HfO₂, less this stack's.", "check_against_measurements": "This method missed its check: for six elements, differences between mean shifts were 0.32 V off, where 0.25 was allowed and predicting no change gives 0.44. That supports a large change's direction, and not its size. The other quantities are unchecked. No measured shift was compared for Pb. No measured shift was compared for Zr.", "limits": "There is no silicon channel, gate metal or fixed charge, and the layer was put at the interface by hand. The potentials have no explicit long-range electrostatics. PET-MAD's energies favour large dipoles more than r²SCAN's do, so it probably exaggerates differences between layers. The slab's free faces can set its gap. The melt's height is fixed by an assumed volume for each oxide, which the added thickness mostly repeats.", "note": "This is one small glass. Its step scatters from glass to glass by 0.6 to 1.2 V, depending on the layer, so only the mean of many is a prediction. A state's shares are as the DFT code divides it among the atoms, and another division would give other shares.", "zero_of_the_shifts": "The blank only adds HfO₂ to HfO₂, which should shift nothing, yet its vacuum step lies 0.26 ± 0.05 V from that of the stack with no layer, for an unknown cause. So the zero of these shifts is unsure by about that much, and those from the blank were mostly more negative than the measured ones. This layer's mean shift is negative from the blank and positive from the stack with no layer, so the calculation doesn't show which way it moves a threshold.", "threshold_shift_of_all_cells_V": {"mean": -0.246, "standard_error": 0.059, "cells": 128, "mean_from_the_stack_with_no_layer": 0.019}, "r2SCAN": {"vacuum_step_hafnia_less_silica_eV": -1.548, "slab_gap_eV": 4.079, "highest_filled_state_shares": {"O": 0.78, "Si": 0.01, "Hf": 0.01, "Zr": 0.01, "Pb": 0.18}, "lowest_empty_state_shares": {"O": 0.36, "Si": 0.01, "Hf": 0.11, "Zr": 0.48, "Pb": 0.04}, "threshold_shift_V": -0.31, "largest_force_left_eV_per_angstrom": 0.062, "dopants": {"Pb": {"effective_coordination_number": 4.41, "oxygen_bond_angstrom": 2.475, "share_of_its_oxygens_on_Si": 0.5, "share_of_its_oxygens_on_Hf": 0.62}, "Zr": {"effective_coordination_number": 4.5, "oxygen_bond_angstrom": 2.038, "share_of_its_oxygens_on_Si": 0.38, "share_of_its_oxygens_on_Hf": 0.42}}, "Si_O_Si_bridges": 42, "oxygens_on_one_Si": 12, "O_O_bonds": 0}, "structure_from_the_learned_potentials": {"cell_angstrom": [10.5, 10.5, 29.0], "elements": "O O Si O Si O O O O O Si Si O O O O O O O Si O O Si O O O O O Si O O O O Si O Si O Si O O Si O O O Si O O O Si O Si Si Si Si Si O O O O O O O O O Si Si Si Si O Si O Si Hf O O O Hf Hf O O O O O O Hf Hf O O O O O O O O O O O O O O O Hf Hf O O Hf Hf O O Hf Hf O O O Hf O O Hf Hf Hf O Hf O O O O O Hf O O Hf Hf O Hf O O O O Hf Hf O O Hf Hf O O O O O O O Zr Zr Pb O Pb O O O O Zr Zr Zr O O Zr", "tags": "0001001101111000001110110011010100000101011001001011111111001111100000001122122121212221211112212222221121111222212211221121211222112111121211121111111111111111111111", "positions_angstrom": [[3.497, 2.172, 6.122], [4.709, 10.22, 8.449], [0.591, 2.062, 8.484], [7.436, 2.574, 9.153], [2.102, 1.363, 6.132], [1.678, 7.81, 5.024], [0.835, 2.155, 10.118], [10.489, 8.367, 15.013], [9.574, 1.588, 8.14], [8.549, 0.487, 10.33], [6.76, 3.97, 9.61], [6.95, 7.204, 13.971], [5.417, 3.812, 10.506], [1.025, 2.388, 5.467], [9.637, 4.157, 6.215], [4.038, 8.484, 5.676], [7.383, 0.137, 8.091], [5.687, 0.768, 6.282], [4.566, 8.072, 10.753], [4.104, 4.522, 11.138], [8.168, 7.385, 12.902], [10.448, 8.305, 8.757], [4.541, 1.021, 9.42], [7.809, 4.577, 10.685], [1.365, 6.654, 7.405], [8.922, 6.267, 7.836], [8.618, 7.73, 10.307], [2.3, 7.827, 9.683], [2.509, 8.99, 5.782], [10.221, 5.725, 10.156], [2.26, 10.498, 5.257], [3.108, 1.034, 10.146], [4.19, 7.248, 8.053], [8.236, 1.189, 8.959], [9.948, 6.637, 5.49], [6.011, 10.142, 7.424], [7.526, 5.428, 5.796], [3.784, 7.211, 9.63], [5.747, 3.474, 6.197], [4.832, 10.042, 12.672], [4.978, 2.168, 6.737], [6.805, 9.014, 11.482], [6.815, 5.706, 14.489], [4.911, 2.234, 8.38], [9.001, 5.64, 6.344], [9.171, 9.768, 12.307], [5.216, 6.1, 6.157], [1.629, 1.094, 7.681], [2.207, 2.024, 11.073], [0.963, 3.523, 7.844], [5.344, 8.649, 12.013], [9.578, 6.927, 9.239], [5.63, 0.947, 12.256], [1.603, 8.144, 15.358], [8.31, 8.473, 11.695], [3.772, 5.691, 10.08], [4.236, 5.083, 12.638], [1.64, 2.131, 15.429], [6.573, 4.87, 8.25], [2.074, 9.091, 7.335], [7.194, 0.984, 12.653], [5.601, 1.019, 10.636], [9.454, 2.176, 12.122], [9.415, 4.832, 13.302], [8.626, 0.815, 11.902], [6.244, 4.941, 6.643], [4.938, 7.596, 6.685], [1.471, 7.997, 8.33], [6.199, 8.6, 6.957], [1.042, 6.544, 5.806], [1.518, 5.007, 5.522], [0.704, 3.779, 6.242], [9.738, 9.382, 19.777], [4.661, 6.605, 16.312], [6.411, 6.572, 22.16], [9.911, 4.05, 21.97], [6.597, 3.651, 19.706], [8.161, 5.457, 22.452], [8.157, 9.336, 23.906], [8.032, 0.026, 20.251], [6.411, 4.048, 21.969], [8.174, 5.174, 20.301], [2.911, 6.572, 22.162], [5.78, 10.126, 18.021], [4.66, 5.458, 22.452], [1.159, 0.21, 22.438], [8.164, 6.897, 23.972], [2.859, 0.075, 18.362], [9.91, 1.329, 22.152], [1.358, 5.287, 20.307], [4.598, 5.209, 20.185], [8.486, 0.131, 16.306], [2.755, 5.127, 18.065], [4.658, 9.337, 23.91], [4.661, 6.897, 23.976], [1.221, 2.75, 20.205], [6.408, 9.3, 21.957], [4.659, 4.083, 23.922], [9.911, 6.575, 22.15], [4.658, 1.642, 23.967], [9.911, 9.303, 21.955], [6.411, 8.047, 23.543], [4.776, 6.241, 18.278], [4.66, 10.19, 20.331], [2.911, 9.298, 21.956], [8.12, 6.576, 18.67], [10.05, 4.035, 19.812], [9.991, 0.473, 18.427], [2.831, 2.612, 18.095], [1.159, 5.458, 22.451], [9.911, 8.045, 23.538], [1.161, 4.084, 23.923], [1.16, 1.641, 23.969], [8.481, 2.799, 19.466], [2.911, 8.046, 23.543], [2.91, 1.324, 22.151], [8.184, 7.981, 20.176], [8.857, 8.662, 16.109], [9.91, 2.791, 23.55], [6.41, 2.79, 23.549], [3.406, 4.094, 15.218], [1.249, 1.371, 18.761], [8.159, 4.083, 23.925], [0.144, 2.974, 17.878], [2.909, 4.048, 21.967], [0.966, 8.159, 19.793], [3.398, 7.55, 19.059], [4.659, 0.208, 22.437], [1.156, 6.896, 23.973], [6.41, 1.325, 22.154], [4.665, 1.332, 18.159], [3.002, 3.88, 19.839], [8.16, 1.641, 23.971], [2.812, 9.262, 19.878], [1.153, 0.042, 20.352], [4.726, 2.639, 19.818], [8.437, 6.561, 16.53], [1.159, 9.336, 23.909], [1.365, 6.645, 18.591], [8.16, 0.211, 22.437], [7.11, 8.416, 15.055], [6.212, 7.595, 18.662], [6.495, 9.286, 19.81], [2.91, 2.79, 23.547], [5.446, 7.551, 13.259], [9.226, 8.391, 18.042], [8.474, 3.221, 16.095], [4.859, 2.078, 13.079], [2.483, 7.03, 14.489], [1.592, 7.628, 16.897], [6.523, 2.227, 18.07], [1.615, 3.814, 16.562], [3.514, 2.181, 14.549], [0.582, 0.473, 14.173], [2.84, 3.509, 11.074], [4.924, 9.304, 15.994], [10.039, 5.679, 18.579], [2.256, 9.616, 15.083], [4.435, 1.327, 16.078], [6.524, 5.068, 18.3], [8.816, 4.959, 15.272], [9.531, 4.26, 11.502], [4.1, 5.904, 14.475], [0.304, 4.972, 15.813], [2.076, 1.565, 12.631], [8.492, 1.798, 17.485]]}, "structure_after_r2SCAN": {"cell_angstrom": [10.5, 10.5, 29.0], "elements": "O O Si O Si O O O O O Si Si O O O O O O O Si O O Si O O O O O Si O O O O Si O Si O Si O O Si O O O Si O O O Si O Si Si Si Si Si O O O O O O O O O Si Si Si Si O Si O Si Hf O O O Hf Hf O O O O O O Hf Hf O O O O O O O O O O O O O O O Hf Hf O O Hf Hf O O Hf Hf O O O Hf O O Hf Hf Hf O Hf O O O O O Hf O O Hf Hf O Hf O O O O Hf Hf O O Hf Hf O O O O O O O Zr Zr Pb O Pb O O O O Zr Zr Zr O O Zr", "tags": "0001001101111000001110110011010100000101011001001011111111001111100000001122122121212221211112212222221121111222212211221121211222112111121211121111111111111111111111", "positions_angstrom": [[3.497, 2.172, 6.122], [4.709, 10.22, 8.449], [0.591, 2.062, 8.484], [7.474, 2.583, 9.153], [2.102, 1.363, 6.132], [1.678, 7.81, 5.024], [0.851, 2.187, 10.11], [10.614, 8.445, 14.667], [9.574, 1.588, 8.14], [8.577, 0.464, 10.309], [6.812, 3.984, 9.593], [6.992, 7.201, 13.918], [5.471, 3.774, 10.459], [1.025, 2.388, 5.467], [9.637, 4.157, 6.215], [4.038, 8.484, 5.676], [7.383, 0.137, 8.091], [5.687, 0.768, 6.282], [4.584, 8.107, 10.708], [4.159, 4.512, 11.028], [8.263, 7.406, 12.918], [10.448, 8.305, 8.757], [4.568, 1.017, 9.409], [7.881, 4.623, 10.617], [1.365, 6.654, 7.405], [8.922, 6.267, 7.836], [8.69, 7.646, 10.331], [2.296, 7.82, 9.686], [2.509, 8.99, 5.782], [10.342, 5.687, 10.024], [2.26, 10.498, 5.257], [3.146, 1.038, 10.155], [4.19, 7.248, 8.053], [8.236, 1.189, 8.959], [9.948, 6.637, 5.49], [6.011, 10.142, 7.424], [7.526, 5.428, 5.796], [3.788, 7.228, 9.615], [5.747, 3.474, 6.197], [4.93, 10.038, 12.634], [4.978, 2.168, 6.737], [6.882, 8.974, 11.415], [6.91, 5.676, 14.345], [4.911, 2.234, 8.38], [9.001, 5.64, 6.344], [9.23, 9.756, 12.272], [5.216, 6.1, 6.157], [1.629, 1.094, 7.681], [2.247, 2.064, 11.03], [0.963, 3.523, 7.844], [5.415, 8.649, 11.943], [9.619, 6.904, 9.208], [5.706, 0.942, 12.183], [1.723, 8.265, 15.002], [8.388, 8.45, 11.676], [3.828, 5.696, 10.004], [4.343, 5.073, 12.502], [1.754, 2.14, 15.363], [6.573, 4.87, 8.25], [2.074, 9.091, 7.335], [7.252, 0.964, 12.634], [5.685, 0.964, 10.566], [9.506, 2.153, 12.069], [9.582, 4.882, 13.042], [8.678, 0.796, 11.875], [6.244, 4.941, 6.643], [4.938, 7.596, 6.685], [1.471, 7.997, 8.33], [6.199, 8.6, 6.957], [1.042, 6.544, 5.806], [1.518, 5.007, 5.522], [0.704, 3.779, 6.242], [9.985, 9.509, 19.383], [4.803, 6.694, 16.008], [6.659, 6.72, 21.767], [10.159, 4.197, 21.577], [6.828, 3.781, 19.352], [8.409, 5.605, 22.059], [8.405, 9.484, 23.513], [8.28, 0.166, 19.845], [6.659, 4.196, 21.575], [8.41, 5.307, 19.918], [3.159, 6.72, 21.768], [6.077, 10.251, 17.659], [4.908, 5.606, 22.059], [1.407, 0.357, 22.045], [8.412, 7.045, 23.579], [3.086, 0.16, 17.956], [10.158, 1.477, 21.759], [1.582, 5.418, 19.935], [4.829, 5.348, 19.817], [8.715, 0.234, 15.935], [2.944, 5.244, 17.716], [4.906, 9.485, 23.516], [4.909, 7.044, 23.582], [1.461, 2.864, 19.843], [6.656, 9.448, 21.563], [4.907, 4.231, 23.528], [10.159, 6.722, 21.757], [4.906, 1.789, 23.573], [10.159, 9.451, 21.561], [6.659, 8.195, 23.149], [5.013, 6.359, 17.955], [4.899, 10.388, 19.911], [3.159, 9.446, 21.562], [8.345, 6.692, 18.303], [10.282, 4.15, 19.436], [10.239, 0.585, 18.035], [3.091, 2.727, 17.783], [1.408, 5.605, 22.058], [10.159, 8.193, 23.144], [1.409, 4.231, 23.53], [1.408, 1.789, 23.576], [8.698, 2.918, 19.14], [3.159, 8.194, 23.15], [3.158, 1.472, 21.757], [8.439, 8.119, 19.794], [8.988, 8.763, 15.756], [10.159, 2.938, 23.157], [6.658, 2.938, 23.155], [3.457, 4.134, 14.969], [1.493, 1.491, 18.368], [8.407, 4.231, 23.531], [0.329, 3.115, 17.593], [3.157, 4.196, 21.574], [1.206, 8.303, 19.422], [3.625, 7.684, 18.687], [4.907, 0.356, 22.043], [1.404, 7.044, 23.579], [6.658, 1.472, 21.761], [4.904, 1.427, 17.9], [3.225, 3.997, 19.478], [8.408, 1.789, 23.577], [3.046, 9.392, 19.495], [1.406, 0.184, 19.956], [4.96, 2.783, 19.509], [8.63, 6.654, 16.196], [1.407, 9.484, 23.515], [1.584, 6.78, 18.236], [8.408, 0.359, 22.044], [7.104, 8.46, 14.951], [6.436, 7.71, 18.319], [6.749, 9.418, 19.427], [3.158, 2.938, 23.153], [5.514, 7.525, 13.157], [9.455, 8.52, 17.653], [8.686, 3.278, 15.806], [4.902, 2.119, 12.882], [2.574, 7.144, 14.134], [1.777, 7.757, 16.541], [6.733, 2.344, 17.755], [1.76, 3.958, 16.286], [3.571, 2.195, 14.366], [0.583, 0.6, 14.076], [2.866, 3.545, 10.963], [4.956, 9.398, 15.753], [10.274, 5.806, 18.204], [2.35, 9.746, 14.75], [4.621, 1.384, 15.818], [6.753, 5.184, 17.929], [8.968, 5.021, 14.981], [9.654, 4.202, 11.299], [4.137, 5.961, 14.257], [0.465, 5.075, 15.459], [2.126, 1.661, 12.59], [8.687, 1.865, 17.177]]}, "run_times": ["melt and quench of 2 cells with the learned potential PET-MAD, 64 runs (166 atoms): 2,293 to 5,320 s each on 4 vCPUs (AMD EPYC, Intel Xeon).", "r²SCAN relaxation, 128 runs (166 atoms): 128 to 1,080 s each on 16 vCPUs (AMD EPYC, Intel Xeon).", "HSE06 single point, 4 runs (166 atoms): 468 to 737 s each on 16 vCPUs (AMD EPYC, Intel Xeon)."]}